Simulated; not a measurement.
{"formula": "MgF2", "space_group": "P4_2/mnm", "property": "the elastic constants, and the bulk, shear and Young's moduli", "method": {"name": "small strains, starting from the crystal as relaxed in AM05", "program": "VASP 6.6.1", "run_in": "AM05", "as_run": ["VASP strained the relaxed crystal, in AM05."], "in_general": "The cell is strained slightly along each independent direction, its atoms are relaxed, and the elastic constants are read from the stresses, in the ground state's own method and magnetic order. The moduli are Hill's means for a dense polycrystal at 0 K. They say how a perfect crystal gives at first, and nothing of when it yields or breaks. Our DFT code, VASP or ABINIT gives the forces and stresses, and our own scripts fit the constants to them. Outside our DFT code they also relax the atoms, and they correct VASP's stress for its cutoff."}, "notes": ["VASP strained the relaxed crystal, in AM05."], "values": {"bulk_modulus_in_GPa": 93, "shear_modulus_in_GPa": 50, "Young's_modulus_in_GPa": 128}, "structure": {"cell": {"a": 4.664, "c": 3.074}, "sites": [["Mg", "2a", 0, 0, 0], ["F", "4f", 0.3036, 0.3036, 0]], "relaxed_in": "AM05", "starting_structure": "a measured one from the Crystallography Open Database"}, "notes_on_the_results": {"notes": ["Elastic constants in GPa (atoms relaxed under strains of about 1%, x along a and y in the plane of a and b): C₁₁ = 128, C₁₂ = 80.7, C₁₃ = 58.5, C₃₃ = 192, C₄₄ = 51.2, C₆₆ = 89.1.", "A polycrystal, by Hill's mean: bulk modulus 93.2 GPa, shear modulus 50.3 GPa, Young's modulus 128 GPa, Poisson's ratio 0.27."]}, "run_times": {"this_calculation": ["The learned potential PET-OMat, finite-difference Hessian to precondition DFT's relaxation, 4 runs (6 atoms): 9 s each on 4 vCPUs (AMD EPYC), summing to 36 s.", "VASP, AM05 relaxation in a fixed cell for the elastic constants, 4 runs (6 atoms, 300 k-points): from 31 s (2 steps) to 83 s (4 steps) on 16 vCPUs, summing to 3.5 min.", "Together these used 58 vCPU-minutes."]}}